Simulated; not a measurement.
{"formula": "Ag5Sc2F12", "space_group": "C2/m", "property": "magnetic ground state among collinear orders", "method": {"name": "r²SCAN", "program": "dft", "known_error": "On insulators without a U in our tests, it told rightly whether a magnet has a net moment or is an antiferromagnet in 124 of 135, missed measured ordered moments by 0.4 μB on average, and gave an order to 9 of 22 that really have none. Its competing phases and elements may have used any of our builds. Put on one zero, their energies agreed within 0.13 meV per atom in nine of ten, but about one magnetic run in fifty ended in another state."}, "notes": ["The moments are spins alone, and a site's is that within a sphere whose radius is about 0.4 of its atom's shortest bond.", "A label such as Ag1 counts that element's sites, in the structure's order."], "caution": "Some of these results are doubtful; see the notes after them.", "values": {"magnetic_order": "antiferromagnetic", "kind_of_order_is_decided_in_this_method": true, "net_moment_μB_per_formula_unit": 0.0, "site_moments_μB": {"Ag1": [0.54, -0.54], "F3": [0.1, -0.1]}, "list_of_orders": [{"order": "the ground state's order (spins opposed in all of the Ag1–Ag1 pairs at 6.61 Å and none at 7.11 Å)", "energy_meV_per_magnetic_atom": -2.2}, {"order": "spins opposed in all of the Ag1–Ag1 pairs at 6.61 Å and half at 7.11 Å", "energy_meV_per_magnetic_atom": -2.2}, {"order": "spins opposed in all of the Ag1–Ag1 pairs at 6.61 Å and all at 7.11 Å", "energy_meV_per_magnetic_atom": -2.2}, {"order": "spins opposed in none of the Ag1–Ag1 pairs at 6.61 Å and half at 7.11 Å", "energy_meV_per_magnetic_atom": 0.0}, {"order": "parallel spins", "energy_meV_per_magnetic_atom": 0}]}, "structure": {"cell": {"a": 12.115, "b": 7.464, "c": 6.609, "beta": 119.98}, "sites": [["Ag", "2a", 0, 0, 0], ["Ag", "4i", 0.2674, 0, 0.5384], ["Ag", "4i", 0.3006, 0, 0.983], ["Sc", "4h", 0, 0.2507, 0.5], ["F", "4i", 0.1001, 0, 0.6685], ["F", "4i", 0.4933, 0, 0.6769], ["F", "8j", 0.0664, 0.188, 0.2689], ["F", "8j", 0.1881, 0.3076, 0.716]], "relaxed_in": "r²SCAN", "starting_structure": "a calculated one from the Alexandria database"}, "ground_state": {"method": "r²SCAN", "program": "dft", "energy_above_hull_meV_per_atom": 58}, "notes_on_the_results": {"notes": ["By their coarse meshes of k-points, the list's energies can be several meV off.", "In a separate calculation of its elastic constants at 0 K, a strain lowered the structure's energy, so it came out mechanically unstable. These values are for it undistorted.", "Spins are opposed in all of the Ag1–Ag1 pairs at 6.61 Å and in none at 7.11 Å. The spins form alternating (001) layers, 5.7 Å apart. With its spins parallel, the net moment is 1.00 μB per formula unit, which counts the spin outside the spheres too.", "This is the lowest state found from seven collinear starts. The list's distances and energies, per magnetic atom, are from rougher runs with fewer k-points, on the structure relaxed from parallel spins. With the full k-points, and relaxed only where that promised a gain, this state lies 2.2 meV per magnetic atom below parallel spins. Relaxing this order promised next to no gain, so its structure is the one to which the parallel start relaxed. The list leaves out further states, from 0.0 up. The atoms that count as magnetic here are 1/5 of the Ag.", "Without a U, the gap in r²SCAN of a compound with moments on an open d shell can be several times too narrow."]}}